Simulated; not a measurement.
{"film": "amorphous InGaZnO₄ (cooled at 3 K/ps)", "defect": "an oxygen vacancy", "method": "Plane-wave PAW DFT in VASP 6.6.1, with the potentials In_d, Ga_d_GW, Zn, O and H, at 450 eV, in a periodic amorphous cell of about 72 metal atoms, made self-consistent at the one k-point (¼, ¼, ¼). Each run begins with a rough one in PBEsol, which in a charged cell gives a BRMIX warning, as it starts from neutral atoms. Every run is a single point at a structure that r²SCAN relaxed in our DFT code, in a cell that a learned potential had quenched. A defect's structure is a minimum from a search about one site. It needn't be the lowest there, nor its charge the stable one. The cell has one defect for about 100 O, and a uniform background cancels any charge. Its O are matched to the perfect film's by the least movement, which also names any vacant site, and a distance from the defect is from the nearest of that site and its H. r²SCAN and LAK are meta-GGAs, and HSE06 is a screened hybrid. A hyperfine coupling, as ESR or ENDOR sees it, is between the cell's one unpaired electron and a nucleus, with the atoms at rest, scalar relativity and no spin–orbit coupling. It has an isotropic (Fermi contact) part and a dipolar one, and its principal values include both. The core's polarisation is included for O, and left out for the metals. The nuclear g-factors are 5.586 for ¹H, −0.758 for ¹⁷O, 1.231 for ¹¹⁵In, 1.344 for ⁶⁹Ga and 0.350 for ⁶⁷Zn, from PySCF's table. An atom's spin is that within its own sphere, so the atoms' spins add up to less than one, and H's small sphere holds only about 37% of a neutral H atom's. The spread is the share of the atoms over which the spin lies, by the participation ratio of their spins' sizes. The pattern's standard deviation is that in field of all the ESR lines together, resolved splittings included, from the couplings of all the cell's In, Ga and H, taken as those isotopes, over all directions, at a g of 2 and in a much greater field. It isn't one line's width, and where one nucleus gives most of it, ESR may see separate lines. In, Ga and Zn count as bonded to O within 2.65, 2.35 and 2.5 Å, and to H within 2.45, 2.2 and 2.25, and H to O within 1.3.", "film's_making": "The film is modelled by 8 cubic, periodic and stoichiometric cells of 168 atoms, with no surface and no hydrogen of their own. A learned potential cooled each from a melt, at 3 K/ps from 1,900 to 700 K, at no pressure. r²SCAN relaxed the cells to zero pressure, though a cube keeps a shear stress of about 1 GPa, and aged them: it put a vacancy (neutral, and +2) or a proton at each O, or a hydride beside each metal atom, relaxed, undid that and relaxed again, and kept any form that was over 0.04 eV lower with no O–O or metal–metal bond. A wider search can still find lower ones. A sputtered or ALD film isn't made so, and its structure may differ.", "known_errors": "Such a form is almost never the stable one, and many sites have none. Of about 2,100, 99% lay over the mean of the two neighbouring charges in HSE06, and a neutral H atom by 1.7 to 3.2 eV. In eight small radicals in r²SCAN, each element's largest principal values were on average within 3% of those of PySCF with all electrons. In another, whose spin lies in a p orbital of O, r²SCAN's isotropic part there was 50% too large, and HSE06's 4%. At a Zn with spin in its d shell, the core's term that is left out can exceed the isotropic coupling. In six defects' cells in r²SCAN, four k-points moved the largest isotropic coupling by at most 3%, though in three the gap closed, so a larger cell, which wasn't tried, might not hold the electron so. LAK's and HSE06's values are at r²SCAN's structure, and would differ at their own. No second code has repeated a film.", "lab_check": "Against the largest principal values at ten nuclei, of interstitial Zn in ZnSe, H in CaF₂, muonium in MgO and the radicals ZnH, GaO and InO, HSE06's median miss was 5%, with eight within 30%, which passes our bars of 15% and three quarters. r²SCAN's was 5%, and LAK's 6%. But the only Ga and In among them, in GaO and InO, were 46 and 68% too small in HSE06, 30 and 44% in r²SCAN, and 10 and 12% in LAK. We found no measured coupling of a vacancy, or in a film.", "series": "Hyperfine couplings: oxygen vacancies in amorphous InGaZnO₄ (cooled at 3 K/ps)", "cell": {"name": "cell 2, site 154", "atoms_with_no_defect": "In24 Ga24 Zn24 O96", "side_Å": 12.95, "film's_density_g/cm³": 5.88}, "charge": "+1", "metals_about_the_vacant_site_in_the_perfect_film": "InGa2", "electrons": "one more than O²⁻, OH⁻, H⁻ and H₂ need", "spin's_spread": {"r²SCAN": 0.051, "LAK": 0.054, "HSE06": 0.047}, "atom_with_the_most_spin_in_its_sphere": {"r²SCAN": "Ga 31", "LAK": "Ga 31", "HSE06": "Ga 31"}, "nuclei,_which_are_any_H_and_the_atoms_with_the_most_spin_or_contact_density": [{"nucleus": "⁶⁹Ga of atom 31", "neighbours": "O at 1.82, 1.85 and 1.87 Å; nearest metal Zn at 3.04 Å", "from_the_defect_Å": 1.8, "in_the_perfect_film": "O at 1.84, 1.85, 1.86 and 1.87 Å; nearest metal Zn at 2.95 Å", "moved_from_there_Å": 0.08, "spin_in_s,_p_and_d": {"r²SCAN": "0.053 0.077 0.010", "LAK": "0.052 0.073 0.010", "HSE06": "0.054 0.078 0.012"}, "isotropic_coupling_MHz": {"r²SCAN": 1009, "LAK": 1003, "HSE06": 998}, "principal_values_MHz": {"r²SCAN": [955, 956, 1116], "LAK": [945, 947, 1116], "HSE06": [942, 944, 1108]}}, {"nucleus": "⁶⁹Ga of atom 42", "neighbours": "O at 1.79, 1.84 and 1.86 Å; nearest metal Ga at 3.03 Å", "from_the_defect_Å": 2.0, "in_the_perfect_film": "O at 1.82, 1.86, 1.86 and 1.87 Å; nearest metal Zn at 3.05 Å", "moved_from_there_Å": 0.17, "spin_in_s,_p_and_d": {"r²SCAN": "0.029 0.056 0.010", "LAK": "0.027 0.054 0.010", "HSE06": "0.028 0.058 0.011"}, "isotropic_coupling_MHz": {"r²SCAN": 532, "LAK": 512, "HSE06": 511}, "principal_values_MHz": {"r²SCAN": [491, 494, 611], "LAK": [469, 471, 597], "HSE06": [470, 472, 591]}}, {"nucleus": "¹⁷O of atom 153", "neighbours_(and_how_many_O_each_metal_has)": "Ga at 1.82 Å (3 O), In at 2.13 Å (5 O), In at 2.19 Å (6 O)", "from_the_defect_Å": 2.79, "in_the_perfect_film": "Ga at 1.85 Å (4 O), In at 2.13 Å (5 O), In at 2.19 Å (6 O), Zn at 2.38 Å (5 O)", "moved_from_there_Å": 0.16, "spin_in_s,_p_and_d": {"r²SCAN": "0.003 0.084 0.000", "LAK": "0.003 0.087 0.000", "HSE06": "0.003 0.082 0.000"}, "isotropic_coupling_MHz": {"r²SCAN": -24.9, "HSE06": -22.8}, "principal_values_MHz": {"r²SCAN": [-8.0, -8.5, -58.1], "LAK": [-12.4, -13.1, -61.0], "HSE06": [-6.1, -6.7, -55.6]}}, {"nucleus": "¹⁷O of atom 99", "neighbours_(and_how_many_O_each_metal_has)": "Ga at 1.85 Å (3 O), Ga at 1.93 Å (4 O), Ga at 1.94 Å (4 O)", "from_the_defect_Å": 3.0, "in_the_perfect_film": "Ga at 1.86 Å (4 O), Ga at 1.90 Å (4 O), Ga at 1.93 Å (4 O)", "moved_from_there_Å": 0.07, "spin_in_s,_p_and_d": {"r²SCAN": "0.004 0.048 0.000", "LAK": "0.005 0.050 0.000", "HSE06": "0.005 0.046 0.000"}, "isotropic_coupling_MHz": {"r²SCAN": -39.5, "LAK": -41.1, "HSE06": -39.7}, "principal_values_MHz": {"r²SCAN": [-29.4, -29.9, -59.3], "LAK": [-31.2, -31.6, -60.6], "HSE06": [-29.8, -30.3, -59.0]}}, {"nucleus": "¹¹⁵In of atom 4", "neighbours": "O at 2.04, 2.06, 2.13, 2.17 and 2.27 Å; nearest metal Zn at 3.05 Å", "from_the_defect_Å": 3.22, "in_the_perfect_film": "O at 2.05, 2.05, 2.13, 2.18 and 2.33 Å; nearest metal Zn at 3.06 Å", "moved_from_there_Å": 0.12, "spin_in_s,_p_and_d": {"r²SCAN": "-0.001 -0.002 0.000", "LAK": "-0.002 -0.002 0.000", "HSE06": "-0.002 -0.002 0.000"}, "isotropic_coupling_MHz": {"r²SCAN": -38.1, "LAK": -39.6, "HSE06": -37.6}, "principal_values_MHz": {"r²SCAN": [-36.7, -37.3, -40.1], "LAK": [-37.8, -38.7, -42.2], "HSE06": [-36.3, -36.7, -39.7]}}, {"nucleus": "¹¹⁵In of atom 16", "neighbours": "O at 2.03, 2.10, 2.13, 2.15 and 2.22 Å; nearest metal Ga at 3.09 Å", "from_the_defect_Å": 2.47, "in_the_perfect_film": "O at 2.06, 2.13, 2.16, 2.16, 2.20 and 2.45 Å; nearest metal Ga at 3.18 Å", "moved_from_there_Å": 0.27, "spin_in_s,_p_and_d": {"r²SCAN": "-0.001 0.001 0.003", "LAK": "-0.002 0.000 0.003", "HSE06": "-0.001 0.001 0.003"}, "isotropic_coupling_MHz": {"r²SCAN": -34.8, "LAK": -49.3, "HSE06": -21.6}, "principal_values_MHz": {"r²SCAN": [-27.8, -38.0, -38.5], "LAK": [-42.7, -52.2, -52.9], "HSE06": [-13.3, -25.6, -25.9]}}], "ESR_pattern's_standard_deviation_mT": {"whole": {"r²SCAN": 46.1, "LAK": 45.7, "HSE06": 45.3}, "without_the_nucleus_that_adds_most": {"r²SCAN": 22.3, "LAK": 21.9, "HSE06": 21.2}}, "run_times": ["r²SCAN single point with spin, and hyperfine couplings, in VASP (167 atoms): 2,292 s on 16 vCPUs (AMD EPYC).", "LAK single point with spin, and hyperfine couplings, in VASP (167 atoms): 2,362 s on 16 vCPUs (AMD EPYC).", "HSE06 single point with spin, and hyperfine couplings, in VASP (167 atoms): 3,545 s on 32 vCPUs (AMD EPYC)."]}